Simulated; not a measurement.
{"formula": "Mn5CrO8", "space_group": "C2/m", "property": "electric field gradients and quadrupole couplings", "method": {"name": "r²SCAN+U (U = 1.7 eV on Mn and 1 eV on Cr)", "program": "dft", "known_error": "In our tests on 74 crystals, none a known magnet or with a U, 83 quadrupole couplings lay typically 10% from the measured ones, but small ones can be far off, and in four salts with nearly degenerate d orbitals Fe's Mössbauer splittings were mostly 1.6 to 3 times too large."}, "notes": ["The gradients are for atoms at rest. Vzz is the tensor's principal value of largest size. A coupling is the size of eQVzz/h, for the isotope's tabulated quadrupole moment Q (Stone, IAEA, INDC(NDS)-0833, 2021). A site's number counts its element's sites in the structure's order.", "The remaining notes are on the crystal's structure and ground state.", "In our tests on oxides, the gap in r²SCAN with a U missed measured ones by 0.5 eV on average, and was about as often too wide as too narrow.", "r²SCAN+U can choose the wrong magnetic order, or give one to a crystal that really has none."], "caution": "Some of these results are doubtful; see the notes after them.", "structure": {"cell": {"a": 10.77, "b": 5.831, "c": 5.86, "beta": 122.26}, "sites": [["Mn", "2a", 0, 0, 0], ["Mn", "4f", 0.25, 0.25, 0.5], ["Mn", "4i", 0.3718, 0, 0.1162], ["Cr", "2c", 0, 0, 0.5], ["O", "4i", 0.2238, 0, 0.6999], ["O", "4i", 0.2486, 0, 0.2841], ["O", "8j", 0.0056, 0.2236, 0.2495]], "relaxed_in": "r²SCAN+U (U = 1.7 eV on Mn and 1 eV on Cr)", "starting_structure": "a calculated one from the Materials Project"}, "values": {"sites": {"Mn1": {"Vzz_1e21_V_per_m2": -1.45, "asymmetry": 0.77, "Vzz_axis": "at 44° to its shortest bond (to O)", "isotope": "55Mn", "quadrupole_coupling_size_MHz": 11.6, "highest_NQR_line_MHz": 3.18}, "Mn2": {"Vzz_1e21_V_per_m2": 3.43, "asymmetry": 0.84, "Vzz_axis": "along c", "isotope": "55Mn", "quadrupole_coupling_size_MHz": 27.3, "highest_NQR_line_MHz": 7.42}, "Mn3": {"Vzz_1e21_V_per_m2": 1.81, "asymmetry": 0.33, "Vzz_axis": "at 85° to its shortest bond (to O)", "isotope": "55Mn", "quadrupole_coupling_size_MHz": 14.4, "highest_NQR_line_MHz": 4.24}, "Cr": {"Vzz_1e21_V_per_m2": 3.35, "asymmetry": 0.55, "isotope": "53Cr", "quadrupole_coupling_size_MHz": 12.1, "highest_NQR_line_MHz": 6.37}, "O1": {"Vzz_1e21_V_per_m2": 0.86, "asymmetry": 0.81, "isotope": "17O", "quadrupole_coupling_size_MHz": 0.532, "highest_NQR_line_MHz": 0.145}, "O2": {"Vzz_1e21_V_per_m2": -3.78, "asymmetry": 0.38, "isotope": "17O", "quadrupole_coupling_size_MHz": 2.34, "highest_NQR_line_MHz": 0.684}, "O3": {"Vzz_1e21_V_per_m2": -2.56, "asymmetry": 0.76, "isotope": "17O", "quadrupole_coupling_size_MHz": 1.59, "highest_NQR_line_MHz": 0.437}}}, "ground_state": {"method": "r²SCAN+U", "program": "dft", "energy_above_hull_meV_per_atom": 12, "magnetic_order": "antiferromagnetic", "kind_of_order_is_decided_in_this_method": false}, "notes_on_the_results": {"notes": ["By Löwdin's projections, Mn1's d orbitals hold 5.05 electrons, and dxy + dx²−y² − (dxz + dyz)/2 − dz² is +0.16, with z along the axis of Vzz; Mn2's d orbitals hold 5.05 electrons, and dxy + dx²−y² − (dxz + dyz)/2 − dz² is +0.20, with z along the axis of Vzz; Mn3's d orbitals hold 5.22 electrons, and dxy + dx²−y² − (dxz + dyz)/2 − dz² is +0.01, with z along the axis of Vzz. These counts move charge from anions to cations, so they compare only between sites with like neighbours, and to about 0.03 electron. A positive imbalance makes Vzz more positive, but uneven p orbitals, which aren't counted, often outweigh it.", "The gradients are those of the magnetic state, whose order, uneven filling of the orbitals or slight distortion can give a site a gradient or an asymmetry that the structure's symmetry forbids. Where it makes a site's atoms differ, the largest is given. Vzz runs from −2.56 to −2.15 at O3. An NQR line leaves out the hyperfine field of that order, which would split it.", "Where the asymmetry is near 1, Vzz's sign and axis say little.", "The remaining notes are on the crystal's structure and ground state.", "The magnetic order is undecided, since the lowest states are too close to rank with confidence.", "The gap depends on the order: in r²SCAN+U and on the same k-points, another state, with a net moment of 1.0 μB per formula unit, has a gap that is 0.16 eV narrower.", "The electrons with a U may settle in several states, and this is the lowest that a search found in this cell."]}, "run_times": {"this_property": ["r²SCAN+U single point with electric field gradients (28 atoms, 128 k-points, spin-polarised): 82 s on 16 vCPUs (AMD EPYC).", "r²SCAN+U single point (28 atoms, 128 k-points, spin-polarised): 1.9 min on 16 vCPUs (AMD EPYC).", "Together these used 52 vCPU-minutes."]}}